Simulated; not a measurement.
{"material": "amorphous ZnSnO₃", "defect": "C in place of O", "method": "These results are calculated by density functional theory, in the hybrid HSE06 unless a key names another functional. The film is modelled by 6 periodic cells, with no surface, which were chosen from 8 for a low energy and a wide gap. First the learned potential PET-MAD-S 1.6 quenched them from the melt at about 60 K/ps, with springs to keep hot anions from pairing. r²SCAN then aged each by keeping whichever of over 100 local disturbances lowered it, and r²SCAN+rVV10 relaxed it to zero stress. Plain r²SCAN then relaxed its atoms once more. Each site is a random O atom of a cell. The film only relaxes about the defect, and isn't melted or annealed with it, so an impurity that was there during growth may be bonded otherwise. Our plane-wave PAW DFT code relaxed each charge at fixed volume and spin, first in r²SCAN (500 eV) from distorted starts and from the neighbouring charges' structures, and then in HSE06 (450 eV) from the best of those, at the k-point (¼, ¼, ¼), with Γ too for the band edges. Spin–orbit coupling and zero-point motion are left out. Charged cells have Kumagai and Oba's correction, and vertical levels that of Gake et al., both in our own code, with the film's dielectric constants from perturbation theory in r²SCAN, at Γ in one to three of its cells.", "known_error": "In our tests, mostly on vacancies, H and main-group guests in oxides and nitrides, a site's thermodynamic level in HSE06 moved by 0.05 eV in VASP at the same structures (root mean square), by 0.2 in a cell four times as large, and by 0.2 with 60% more starts, which moved a mean of six sites by 0.1. Most hardly moved, and a few by 1 eV or more. Those starts moved HSE06's vertical levels by 0.4 eV, and formation energies in both HSE06 and r²SCAN by 0.2, apart from two sites in Si₃N₄. Where we compared them, HSE06's gaps of such cells lay from about 1.5 eV under measured ones (SiO₂ and AlN) to about 1 over (Nb₂O₅), so whether a level near an edge is in a real film's gap isn't settled.", "check_against_measurements": "In HSE06, eleven vertical levels in amorphous oxides were 0.9 eV from measured absorption, photoemission and detrapping energies (root mean square), which misses our bar of 0.6, though an absorption also has the attraction that these leave out. The error in a change was 1.2 eV, against 2.1 for predicting none. HSE06's thermodynamic levels in two silicate glasses failed against redox potentials in melts: under 80% of pairs were in order, and changes were worse than predicting none. A melt compensates each charge and these cells don't, and the errors follow the defect's charge, by about 1 eV for each unit.", "definitions": "A level is the Fermi level at which two relaxed charges are equal in energy, whatever barrier lies between them. A vertical level keeps the atoms of its first charge, and has no attraction between electron and hole. Each method's edges are its own highest filled and lowest empty levels of the same cell with nothing added. They can be tail states, and they and the film's own traps can lie on the miscoordinated atoms that a fast quench leaves. U is the level at which a charge gains an electron less that at which it loses one. It is given only at sites where every carrier is on or beside the defect, so its mean needn't be the difference of the mean levels. A carrier counts as spread if under about half of it lies in a sphere of 15 atoms' volume. So small a cell can't hold a shallow, hydrogen-like state. A state with no unpaired electron is spin-restricted. Each method has its own state of each charge, which is the lowest that it found, except that one with a spread carrier has to be 0.7 eV lower to count, and one with a carrier trapped elsewhere 0.5 eV. Charges that weren't tried can be lower, as the film itself can trap further carriers. A bond is any contact within 0.45 Å of the covalent radii's sum that no third atom bridges at over 80°. Formation energies have the Fermi level at the method's own valence edge, and exchange atoms with graphite and O₂ molecules. They leave out what the glass itself gained, where undoing the defect shows a gain. An atom's spin or share is that in its Voronoi cell.", "charges_tried": ["+2", "+1", "0", "−1", "−2"], "site": "6 of 6", "place_angstrom": [4.16, 3.8, 7.36], "bonds_of_the_O_that_was_there_in_r2scan": "Sn at 2.04, Sn at 2.05, Zn at 2.07 Å", "the_host_cells_atoms_by_number_of_bonds_in_r2scan": {"O": {"3": 43, "4": 20}, "Sn": {"5": 6, "6": 15}, "Zn": {"4": 16, "5": 5}}, "structure_before_relaxing_made_from_the_r2scan_host": {"lattice_angstrom": [[10.931, -0.06, -0.038], [-0.057, 10.764, -0.009], [-0.039, -0.009, 11.216]], "positions_angstrom": {"O1": [8.85, 0.82, 0.41], "O2": [0.03, 9.98, 2.48], "O3": [3.78, 0.92, 6.0], "O4": [9.13, 6.54, 5.35], "O5": [6.94, 2.47, 2.72], "O6": [0.09, 7.4, 3.5], "O7": [7.5, 9.18, 10.05], "O8": [3.66, 3.14, 4.32], "O9": [6.67, 7.82, 4.94], "O10": [1.49, 5.23, 7.82], "O11": [2.49, 6.38, 4.69], "O12": [9.9, 8.09, 0.79], "O13": [5.19, 1.1, 9.05], "O14": [1.04, 8.43, 9.97], "O15": [1.39, 2.72, 6.97], "O16": [0.16, 9.62, 6.33], "O17": [8.4, 1.33, 8.66], "O18": [10.15, 7.43, 7.9], "O19": [6.67, 2.05, 6.4], "O20": [10.23, 5.59, 9.91], "O21": [7.55, 6.45, 10.49], "O22": [5.57, 5.61, 3.37], "O23": [9.93, 2.51, 2.31], "O24": [7.69, 4.59, 1.11], "O25": [5.06, 8.12, 0.39], "O26": [9.46, 3.15, 10.82], "O27": [7.79, 9.44, 2.19], "O28": [5.07, 5.14, 11.92], "O29": [5.25, 8.93, 8.5], "O30": [4.6, 8.67, 2.99], "O31": [5.09, 5.97, 9.47], "O32": [0.3, 4.28, 4.61], "O33": [3.5, 3.14, 10.13], "O34": [3.05, 5.8, 2.16], "O35": [7.09, 6.81, 7.83], "O36": [1.99, 7.91, 7.73], "O37": [4.65, 6.7, 6.61], "O38": [9.16, 1.73, 5.3], "O39": [0.8, 2.66, 9.71], "O40": [2.32, 9.14, 4.65], "O41": [3.38, 0.27, -0.01], "O42": [0.52, 0.4, 0.07], "O43": [6.07, 10.71, 4.37], "O44": [2.33, 0.14, 8.51], "O45": [4.39, 9.18, 6.18], "O46": [8.46, 4.35, 4.12], "O47": [1.25, 1.35, 3.98], "O48": [6.56, 2.66, 10.96], "O49": [7.84, 9.45, 6.82], "O50": [10.45, 5.29, 1.55], "O51": [6.58, 4.74, 5.91], "O52": [3.79, 0.43, 2.8], "O53": [4.28, 2.77, 1.44], "O54": [10.21, 10.38, 8.95], "O55": [8.44, 6.71, 2.8], "O56": [9.21, 9.49, 4.53], "O57": [6.89, 4.1, 8.69], "O58": [9.34, 4.28, 7.21], "O59": [1.84, 5.34, 10.55], "O60": [5.78, 0.16, 0.94], "O61": [2.3, 8.64, 1.45], "O62": [1.64, 3.3, 1.23], "Sn63": [4.01, 10.29, 4.56], "Sn64": [5.57, 5.25, 7.63], "Sn65": [2.43, 3.54, 8.43], "Sn66": [6.09, 7.77, 9.91], "Sn67": [9.93, 1.39, 9.9], "Sn68": [8.26, 2.65, 1.21], "Sn69": [8.15, 3.34, 5.93], "Sn70": [9.49, 8.31, 6.16], "Sn71": [0.61, 9.2, 0.56], "Sn72": [0.19, 4.24, 11.27], "Sn73": [0.83, 6.62, 9.08], "Sn74": [0.87, 9.58, 8.2], "Sn75": [7.26, 6.0, 4.41], "Sn76": [6.1, 8.25, 6.81], "Sn77": [6.52, 4.71, 10.6], "Sn78": [9.45, 8.53, 2.76], "Sn79": [2.96, 7.67, 6.04], "Sn80": [4.05, 9.67, 1.27], "Sn81": [3.22, 4.43, 0.62], "Sn82": [4.84, 1.62, 10.95], "Sn83": [10.13, 5.52, 3.56], "Zn84": [8.95, 6.29, 0.67], "Zn85": [6.49, 8.99, 3.42], "Zn86": [2.28, 2.12, 5.45], "Zn87": [10.54, 2.41, 4.13], "Zn88": [4.13, 10.63, 7.94], "Zn89": [0.66, 10.25, 4.46], "Zn90": [6.7, 2.13, 8.45], "Zn91": [7.51, 10.12, 0.45], "Zn92": [8.22, 10.15, 8.62], "Zn93": [5.88, 4.02, 2.28], "Zn94": [1.99, 7.36, 3.0], "Zn95": [-0.34, 0.94, 1.79], "Zn96": [8.82, 5.83, 8.37], "Zn97": [3.6, 5.01, 3.98], "Zn98": [4.89, 2.59, 5.84], "Zn99": [4.8, 6.81, 1.9], "Zn100": [5.79, 1.03, 2.75], "Zn101": [7.88, 0.27, 5.33], "Zn102": [1.96, 1.11, 10.2], "Zn103": [0.22, 4.29, 6.56], "Zn104": [2.72, 2.17, 2.69], "C105": [4.16, 3.8, 7.36]}}, "gap_in_hse06_ev": 2.66, "gap_in_r2scan_ev": 1.42, "levels": [{"charges": "+2/+1", "above_valence_edge_in_hse06_ev": 3.16, "below_conduction_edge_in_hse06_ev": -0.5, "above_valence_edge_in_r2scan_ev": 2.0, "notes_on_hse06": ["Here it lies above the conduction edge, so charge +1 is at best metastable."]}, {"charges": "+1/0", "above_valence_edge_in_hse06_ev": 2.59, "below_conduction_edge_in_hse06_ev": 0.07, "above_valence_edge_in_r2scan_ev": 1.66, "notes_on_hse06": ["Here neither charge is the lowest anywhere in the gap."]}, {"charges": "0/−1", "above_valence_edge_in_hse06_ev": 3.04, "below_conduction_edge_in_hse06_ev": -0.38, "above_valence_edge_in_r2scan_ev": 1.96, "notes_on_hse06": ["Here it lies above the conduction edge, so charge −1 is at best metastable."]}, {"charges": "−1/−2", "above_valence_edge_in_hse06_ev": 3.16, "below_conduction_edge_in_hse06_ev": -0.5, "above_valence_edge_in_r2scan_ev": 2.24, "notes_on_hse06": ["Here it lies above the conduction edge, so charge −2 is at best metastable."]}, {"charges": "+2/0", "above_valence_edge_in_hse06_ev": 2.88, "below_conduction_edge_in_hse06_ev": -0.22, "above_valence_edge_in_r2scan_ev": 1.83, "notes_on_hse06": ["Here it lies above the conduction edge, so charge 0 is at best metastable."]}], "vertical_levels": [{"from_charge": "+1", "to_charge": "+2", "above_valence_edge_in_hse06_ev": 0.92, "below_conduction_edge_in_hse06_ev": 1.74}, {"from_charge": "0", "to_charge": "+1", "above_valence_edge_in_hse06_ev": 0.61, "below_conduction_edge_in_hse06_ev": 2.05}, {"from_charge": "−1", "to_charge": "0", "above_valence_edge_in_hse06_ev": 0.85, "below_conduction_edge_in_hse06_ev": 1.81}, {"from_charge": "−2", "to_charge": "−1", "above_valence_edge_in_hse06_ev": 1.68, "below_conduction_edge_in_hse06_ev": 0.98}], "u_by_charge_in_hse06_ev": {"+1": -0.57, "0": 0.45, "−1": 0.12}, "states_in_hse06": [{"charge": "+2", "unpaired_electrons": 0, "carriers": "on or beside the defect", "lowest_of_the_charges_tried_at_fermi_levels": "throughout the gap", "formation_energy_in_r2scan_ev": 2.53, "correction_included_in_hse06_ev": 0.43, "bonds_of_the_added_C": "O at 1.27, O at 1.28, Sn at 2.24 Å", "new_bonds_between_anions": ["O13–C105 at 1.28 Å", "O33–C105 at 1.27 Å"], "shortest_new_or_shortened_unbridged_contacts_between_the_films_cations": ["Sn64–Sn65 at 2.83 Å"], "other_minima": [{"uncorrected_energy_over_this_in_hse06_ev": 0.77, "unpaired_electrons": 0}], "unpaired_electrons_tried_in_either_method": [0, 2], "starts": {"HSE06": 2, "r²SCAN": 15}, "largest_force_ev_per_angstrom": 0.048, "relaxed_positions_of_atoms_that_moved_over_0.15_angstrom": {"O1": [8.93, 0.81, 0.08], "O3": [3.64, 1.09, 5.22], "O5": [6.51, 2.2, 2.26], "O6": [0.09, 7.17, 3.27], "O7": [7.67, 8.97, 10.18], "O8": [3.65, 3.7, 5.38], "O9": [6.79, 8.0, 4.97], "O10": [1.42, 5.34, 7.65], "O11": [2.47, 6.5, 4.86], "O13": [4.61, 1.73, 8.48], "O15": [1.39, 2.9, 6.7], "O17": [8.18, 1.11, 8.42], "O19": [6.62, 2.19, 6.53], "O21": [7.58, 6.26, 10.42], "O23": [9.27, 1.97, 2.4], "O24": [7.48, 4.43, 1.08], "O25": [5.22, 7.9, 0.4], "O26": [9.15, 3.25, 10.55], "O27": [8.11, 9.82, 2.38], "O28": [4.88, 4.86, 11.96], "O29": [5.39, 9.1, 8.62], "O30": [4.79, 8.68, 3.01], "O32": [-0.01, 4.21, 4.49], "O33": [3.55, 2.7, 10.16], "O34": [3.04, 5.75, 2.35], "O35": [6.98, 6.95, 7.91], "O36": [2.09, 8.01, 7.79], "O37": [4.67, 6.95, 6.6], "O38": [8.78, 1.78, 5.1], "O39": [0.52, 2.58, 9.69], "O40": [2.36, 9.2, 4.51], "O41": [3.86, 0.13, -0.27], "O42": [1.07, 0.4, 0.47], "O43": [6.25, 10.84, 4.48], "O45": [4.45, 9.4, 6.07], "O46": [8.18, 4.37, 4.0], "O47": [1.01, 1.34, 3.78], "O48": [6.33, 2.42, 10.81], "O50": [10.17, 5.07, 1.35], "O51": [6.6, 4.95, 6.0], "O52": [3.67, 0.25, 2.4], "O53": [3.73, 2.74, 1.73], "O54": [10.29, 10.46, 9.1], "O56": [9.58, 9.36, 4.53], "O57": [6.69, 4.12, 8.73], "O60": [5.99, -0.19, 1.11], "O61": [2.46, 8.42, 1.38], "O62": [1.32, 3.25, 1.1], "Sn63": [4.14, 10.28, 4.24], "Sn64": [5.39, 5.36, 7.64], "Sn65": [2.93, 3.99, 7.39], "Sn66": [6.21, 7.69, 9.86], "Sn67": [9.73, 1.56, 9.55], "Sn68": [8.08, 2.55, 0.88], "Sn69": [8.03, 3.5, 5.9], "Sn71": [0.8, 9.15, 0.63], "Sn72": [0.06, 4.17, 10.99], "Sn75": [7.26, 6.17, 4.49], "Sn76": [6.07, 8.43, 6.79], "Sn77": [6.33, 4.69, 10.61], "Sn79": [2.98, 7.94, 6.04], "Sn80": [4.2, 9.45, 1.17], "Sn81": [2.95, 4.43, 0.86], "Sn82": [4.98, 1.51, 12.09], "Sn83": [9.96, 5.43, 3.33], "Zn84": [9.18, 6.43, 0.3], "Zn85": [6.64, 9.16, 3.42], "Zn86": [2.12, 2.23, 5.1], "Zn87": [10.35, 2.36, 4.02], "Zn88": [4.09, 10.42, 9.0], "Zn90": [6.61, 2.19, 8.67], "Zn91": [7.68, 10.0, 0.5], "Zn92": [8.43, 9.86, 8.75], "Zn93": [6.14, 4.11, 2.47], "Zn95": [-0.57, 0.71, 1.59], "Zn97": [3.73, 5.22, 4.22], "Zn98": [4.97, 2.29, 5.68], "Zn99": [4.81, 6.65, 1.86], "Zn100": [7.69, 0.99, 3.4], "Zn101": [7.65, 0.48, 6.1], "Zn104": [2.11, 1.54, 2.12], "C105": [3.74, 2.56, 8.91]}}, {"charge": "+1", "unpaired_electrons": 1, "carriers": "on or beside the defect", "formation_energy_in_r2scan_ev": 4.53, "correction_included_in_hse06_ev": 0.12, "bonds_of_the_added_C": "O at 1.31, Zn at 2.16, Sn at 2.18, Sn at 2.23 Å", "new_bonds_between_anions": ["O8–C105 at 1.31 Å"], "atoms_with_most_spin": [{"atom": "C105", "spin": 0.43}, {"atom": "O8", "spin": 0.29, "from_the_added_atom_angstrom": 1.3, "bonds": "C at 1.31, Zn at 2.03 Å"}, {"atom": "Zn98", "spin": 0.11, "from_the_added_atom_angstrom": 2.2, "bonds": "O at 1.90, O at 1.92, O at 2.14, C at 2.16 Å"}], "other_minima": [{"uncorrected_energy_over_this_in_hse06_ev": -0.25, "unpaired_electrons": 1, "carriers": "some spread over the cell"}], "unpaired_electrons_tried_in_either_method": [1, 3], "starts": {"HSE06": 3, "r²SCAN": 21}, "largest_force_ev_per_angstrom": 0.016, "relaxed_positions_of_atoms_that_moved_over_0.15_angstrom": {"O3": [3.78, 1.2, 5.51], "O8": [3.56, 3.98, 5.78], "O10": [1.35, 5.19, 7.88], "O11": [2.51, 6.54, 4.73], "O13": [5.14, 1.22, 8.9], "O15": [1.13, 2.66, 6.96], "O18": [10.33, 7.73, 7.92], "O19": [6.79, 1.96, 6.57], "O29": [5.17, 8.8, 8.56], "O34": [3.11, 5.7, 2.27], "O41": [3.53, 0.07, -0.34], "O42": [0.63, 0.39, 0.19], "O43": [6.05, 10.8, 4.24], "O45": [4.47, 9.32, 6.16], "O52": [3.68, 0.34, 2.65], "O53": [4.14, 2.62, 1.46], "O54": [10.29, 10.33, 9.11], "Sn65": [2.28, 3.46, 8.4], "Sn75": [7.36, 6.08, 4.52], "Sn79": [3.01, 7.84, 6.05], "Zn86": [2.13, 2.1, 5.51], "Zn88": [4.02, 10.29, 8.73], "Zn90": [6.92, 2.19, 8.67], "Zn93": [6.16, 4.2, 2.35], "Zn95": [-0.49, 0.84, 1.81], "Zn96": [8.66, 5.57, 8.5], "Zn97": [3.9, 5.33, 4.3], "Zn98": [4.9, 1.9, 6.88], "Zn100": [5.64, 1.16, 2.65], "Zn104": [2.4, 1.87, 2.36], "C105": [3.99, 3.85, 7.02]}}, {"charge": "0", "unpaired_electrons": 0, "carriers": "on or beside the defect", "formation_energy_in_r2scan_ev": 6.19, "bonds_of_the_added_C": "O at 1.44, Zn at 2.05, Sn at 2.10, Sn at 2.20 Å", "new_bonds_between_anions": ["O33–C105 at 1.44 Å"], "other_minima": [{"uncorrected_energy_over_this_in_hse06_ev": 1.17, "unpaired_electrons": 2}], "unpaired_electrons_tried_in_either_method": [0, 2], "starts": {"HSE06": 2, "r²SCAN": 19}, "largest_force_ev_per_angstrom": 0.038, "relaxed_positions_of_atoms_that_moved_over_0.15_angstrom": {"O2": [-0.01, 9.9, 2.33], "O3": [3.63, 1.07, 5.82], "O4": [8.87, 6.58, 5.92], "O6": [0.04, 7.07, 3.19], "O8": [3.42, 3.24, 3.84], "O10": [1.21, 5.34, 7.45], "O11": [2.62, 6.48, 4.47], "O12": [9.9, 8.18, 0.63], "O13": [5.43, 0.92, 8.98], "O14": [1.22, 8.37, 9.97], "O15": [1.07, 2.85, 6.42], "O16": [-0.1, 9.98, 6.53], "O17": [8.66, 1.21, 8.64], "O18": [10.31, 7.76, 7.96], "O19": [6.62, 1.97, 6.67], "O20": [10.3, 5.55, 9.65], "O21": [7.55, 6.47, 10.7], "O22": [5.64, 5.71, 3.46], "O24": [7.94, 4.46, 1.16], "O26": [9.63, 3.02, 10.79], "O27": [7.8, 9.23, 2.26], "O28": [5.3, 5.0, 12.08], "O29": [5.07, 8.72, 8.62], "O31": [5.1, 5.9, 9.71], "O32": [0.07, 4.3, 4.3], "O33": [4.11, 3.25, 9.78], "O34": [3.12, 5.82, 1.84], "O35": [6.94, 6.89, 8.03], "O37": [4.55, 6.64, 6.7], "O38": [8.84, 1.68, 5.18], "O39": [0.9, 2.64, 9.47], "O40": [2.2, 9.25, 4.76], "O41": [3.6, 0.1, -0.33], "O42": [0.72, 0.59, 0.2], "O43": [5.93, 10.79, 4.36], "O46": [8.22, 4.36, 4.14], "O47": [1.0, 1.25, 3.88], "O48": [6.81, 2.58, 10.83], "O50": [10.57, 5.33, 1.11], "O51": [6.51, 4.8, 6.1], "O53": [4.28, 2.66, 1.04], "O54": [10.28, 10.13, 9.42], "O55": [8.44, 6.63, 3.0], "O56": [9.54, 9.24, 4.47], "O57": [7.01, 4.23, 8.76], "O58": [9.24, 4.09, 7.07], "O59": [1.97, 5.25, 10.16], "O62": [1.82, 3.33, 0.83], "Sn64": [5.34, 5.15, 7.82], "Sn65": [1.97, 3.55, 7.98], "Sn67": [10.02, 1.23, 10.05], "Sn68": [8.36, 2.5, 1.19], "Sn69": [7.9, 3.29, 5.86], "Sn70": [9.42, 8.45, 6.26], "Sn71": [0.61, 9.31, 0.44], "Sn72": [0.33, 4.2, 10.95], "Sn73": [0.9, 6.66, 8.9], "Sn75": [7.28, 6.09, 4.64], "Sn76": [5.97, 8.22, 6.88], "Sn77": [6.71, 4.69, 10.71], "Sn78": [9.53, 8.37, 2.67], "Sn81": [3.46, 4.49, 0.31], "Sn82": [5.08, 1.53, 10.85], "Sn83": [9.93, 5.22, 2.97], "Zn84": [9.41, 6.49, -0.05], "Zn86": [2.3, 2.28, 5.07], "Zn87": [10.39, 2.34, 4.28], "Zn88": [3.98, 10.22, 8.84], "Zn89": [0.48, 10.22, 4.58], "Zn90": [7.08, 2.22, 8.68], "Zn91": [7.55, 10.0, 0.58], "Zn93": [6.36, 4.22, 2.47], "Zn94": [1.91, 7.2, 2.72], "Zn95": [0.06, 1.06, 2.08], "Zn96": [8.54, 5.7, 7.87], "Zn97": [3.65, 5.06, 3.76], "Zn98": [4.69, 1.89, 7.19], "Zn100": [5.63, 1.15, 2.76], "Zn101": [7.46, 0.41, 5.65], "Zn103": [-0.07, 4.57, 6.16], "Zn104": [2.81, 2.27, 2.32], "C105": [4.03, 3.46, 8.35]}}, {"charge": "−1", "unpaired_electrons": 1, "carriers": "on or beside the defect", "formation_energy_in_r2scan_ev": 8.15, "correction_included_in_hse06_ev": 0.08, "bonds_of_the_added_C": "Zn at 1.98, Sn at 2.08, Sn at 2.09 Å", "atoms_with_most_spin": [{"atom": "C105", "spin": 0.86}], "unpaired_electrons_tried_in_either_method": [1], "starts": {"HSE06": 1, "r²SCAN": 19}, "largest_force_ev_per_angstrom": 0.018, "relaxed_positions_of_atoms_that_moved_over_0.15_angstrom": {"O15": [1.22, 2.7, 6.97], "O33": [3.38, 2.95, 10.23], "O56": [9.44, 9.43, 4.5], "Zn98": [4.78, 2.54, 5.98], "Zn100": [5.64, 1.15, 2.75], "Zn101": [7.65, 0.47, 5.5]}}, {"charge": "−2", "unpaired_electrons": 0, "formation_energy_in_r2scan_ev": 10.38, "correction_included_in_hse06_ev": 0.27, "bonds_of_the_added_C": "Zn at 1.98, Sn at 2.04, Sn at 2.05, Zn at 2.05 Å", "unpaired_electrons_tried_in_either_method": [0], "starts": {"HSE06": 1, "r²SCAN": 8}, "largest_force_ev_per_angstrom": 0.034, "relaxed_positions_of_atoms_that_moved_over_0.15_angstrom": {"O1": [8.89, 0.79, 0.59], "O2": [-0.08, 9.94, 2.38], "O3": [3.63, 1.02, 5.83], "O4": [8.93, 6.62, 5.91], "O6": [0.04, 7.0, 3.28], "O7": [7.35, 9.29, 10.14], "O8": [3.5, 3.27, 3.84], "O10": [1.27, 5.34, 7.66], "O11": [2.6, 6.46, 4.61], "O12": [9.95, 8.18, 0.65], "O14": [1.21, 8.44, 10.03], "O15": [1.13, 2.85, 6.55], "O16": [-0.02, 9.99, 6.48], "O17": [8.57, 1.24, 8.75], "O18": [10.38, 7.83, 7.97], "O19": [6.73, 1.96, 6.64], "O20": [10.25, 5.64, 9.73], "O21": [7.43, 6.52, 10.76], "O23": [9.85, 2.87, 2.34], "O27": [7.8, 9.13, 2.22], "O28": [5.09, 4.97, 11.97], "O29": [5.1, 8.83, 8.57], "O32": [0.17, 4.29, 4.46], "O33": [3.4, 2.87, 10.2], "O34": [3.06, 5.79, 1.98], "O35": [7.14, 7.14, 8.09], "O39": [0.71, 2.7, 9.53], "O40": [2.22, 9.2, 4.76], "O41": [3.54, 0.0, -0.29], "O42": [0.66, 0.63, 0.23], "O43": [5.94, 10.83, 4.31], "O44": [2.22, 0.19, 8.6], "O46": [8.27, 4.34, 4.19], "O47": [0.99, 1.26, 3.75], "O49": [7.78, 9.59, 6.85], "O50": [10.45, 5.36, 1.16], "O51": [6.67, 4.89, 6.14], "O52": [3.6, 0.36, 2.74], "O53": [4.23, 2.56, 1.38], "O54": [10.24, 10.21, 9.37], "O55": [8.48, 6.53, 2.97], "O56": [9.52, 9.23, 4.46], "O58": [9.31, 4.13, 7.14], "O59": [1.91, 5.23, 10.33], "O62": [1.55, 3.32, 1.1], "Sn64": [5.25, 5.06, 7.67], "Sn65": [2.09, 3.54, 8.23], "Sn67": [9.99, 1.28, 10.09], "Sn70": [9.46, 8.48, 6.26], "Sn71": [0.62, 9.37, 0.53], "Sn72": [0.21, 4.22, 11.01], "Sn75": [7.33, 6.09, 4.59], "Sn78": [9.54, 8.28, 2.69], "Sn81": [3.25, 4.27, 0.58], "Sn83": [9.96, 5.0, 3.04], "Zn84": [9.29, 6.51, 0.02], "Zn86": [2.93, 2.88, 5.58], "Zn87": [10.89, 2.28, 4.93], "Zn88": [3.93, 10.27, 8.88], "Zn90": [6.99, 2.22, 8.74], "Zn91": [7.52, 10.09, 0.63], "Zn93": [6.15, 4.19, 2.39], "Zn94": [1.88, 7.18, 2.84], "Zn95": [-0.23, 1.16, 2.18], "Zn96": [8.44, 5.72, 7.78], "Zn97": [3.69, 5.11, 3.86], "Zn98": [4.79, 1.84, 7.17], "Zn100": [5.43, 1.31, 2.74], "Zn101": [7.54, 0.45, 5.55], "Zn102": [2.08, 1.31, 10.29], "Zn103": [0.06, 4.67, 6.31], "Zn104": [2.48, 2.13, 2.69], "C105": [3.89, 3.61, 7.24]}}]}